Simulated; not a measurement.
{"formula": "Y4Te7", "space_group": "P-42m", "property": "relaxed structure and formation energy", "method": {"name": "r²SCAN+rVV10", "program": "dft"}, "notes": ["A learned potential took the relaxation's first steps, and DFT finished it. No distortion of lower symmetry was looked for, except any that an order of spins or orbitals brings, so the crystal may be unstable against one.", "The values with spin–orbit coupling rest on a further run, with no atom moved. All the others leave it out.", "The hull is built from a list of measured and predicted phases of these elements, in the same method. Most of those were relaxed by a learned potential and then loosely by DFT, which in a few left the potential's cell as it was.", "In our tests the cohesive energies of 22 transition metals missed by 0.4 eV per atom on average, and a compound carries its elements' errors in proportion.", "The states at the Fermi level are averaged over about 0.1 eV.", "A label such as Te1 counts that element's sites, in the structure's order.", "The formation energy is relative to hcp Y (ferromagnetic in r²SCAN+rVV10, unlike the real metal; the moments lower that metal by about 40 meV per Y atom) and trigonal Te.", "Our list of phases has no other structure of this formula, so none was compared."], "values": {"formation_energy_eV_per_atom": -1.501, "energy_above_hull_meV_per_atom": 38, "cohesive_energy_eV_per_atom": 4.67, "band_gap_eV": 0.0, "states_at_fermi_level_per_eV_per_atom": 0.13, "unenhanced_sommerfeld_coefficient_mJ_per_K2_per_mol_of_atoms": 0.32, "density_g_per_cm3": 6.29, "volume_Å3_per_atom": 29.95, "magnetic_order": "none", "formation_energy_with_spin_orbit_eV_per_atom": -1.492, "band_gap_with_spin_orbit_eV": 0.0, "states_at_fermi_level_with_spin_orbit_per_eV_per_atom": 0.14, "dimensions_of_bonding": 3, "is_polar": false, "nearest_neighbours_Å": {"Te–Te": 3.05, "Y–Te": 3.17}, "neighbours": {"Y": "8 Te at 3.17 to 3.22 Å", "Te1": "4 Te at 3.05 Å and 4 Y at 3.20 Å", "Te2": "2 Te at 3.05 Å and 4 Y at 3.22 Å", "Te3": "5 Y (2 at 3.17, 2 at 3.18 and 1 at 3.20 Å)"}, "lowest_mixture_of_other_formulas": [{"formula": "Y2Te3", "space_group": "Fddd", "share_of_atoms": 0.758, "formation_energy_eV_per_atom": -1.685, "structure_is_from": "the Materials Project"}, {"formula": "YTe3", "space_group": "Cmcm", "share_of_atoms": 0.242, "formation_energy_eV_per_atom": -1.081, "structure_is_from": "the Materials Project"}], "energy_above_that_mixture_meV_per_atom": 38}, "structure": {"cell": {"a": 6.096, "c": 8.865}, "sites": [["Y", "4n", 0.2457, 0.2457, 0.2702], ["Te", "1a", 0, 0, 0], ["Te", "2e", 0.5, 0, 0], ["Te", "4n", 0.2532, 0.2532, 0.6306]], "relaxed_in": "r²SCAN+rVV10", "before_relaxation": {"source": "a calculated one, made by putting other elements into a structure from the Materials Project or the Crystallography Open Database and relaxing it with the learned potential PET-OMat", "space_group": "P-42m", "cell": {"a": 6.165, "c": 8.819}, "sites": [["Y", "4n", 0.2446, 0.2446, 0.2675], ["Te", "1a", 0, 0, 0], ["Te", "2e", 0.5, 0, 0], ["Te", "4n", 0.2537, 0.2537, 0.631]]}}, "notes_on_the_results": {"notes": ["Through its 8 Te, Y shares faces with 3 Y, edges with 7 Y, and corners with 6 Y.", "No lower state came from starting with parallel spins."], "on_the_method": {"known_error": "On compounds with a large volume per atom in our tests, it missed measured formation enthalpies by 0.06 eV per atom and volumes by 1.7% on average. Its competing phases and elements may have used any of our builds. Put on one zero, their energies agreed within 0.13 meV per atom in nine of ten, but about one magnetic run in fifty ended in another state."}}, "run_times": {"relaxation_and_ground_state": ["The learned potential PET-MAD, first guess at the structure, which DFT may not use (11 atoms): 10 s on 4 vCPUs (AMD EPYC).", "r²SCAN+rVV10 single point, 5 runs (11 atoms): from 7 s (96 k-points, light settings) to 35 s (96 k-points, spin-polarised, light settings) on 4 vCPUs, summing to 1.9 min.", "r²SCAN+rVV10 relaxation (11 atoms, 108 k-points, 4 steps): 35 s on 4 vCPUs (Intel Xeon Platinum 8488C).", "r²SCAN+rVV10 relaxation (11 atoms, 256 k-points, 5 steps): 19 s on 16 vCPUs (Intel Xeon).", "r²SCAN+rVV10 single point with band energies (11 atoms, 150 k-points, bands at 88 k-points): 50 s on 4 vCPUs (Intel Xeon 6975P-C).", "r²SCAN+rVV10 single point with density of states (11 atoms, 64 k-points, 512-point k-mesh for the density of states): 26 s on 4 vCPUs (Intel Xeon 6975P-C).", "r²SCAN+rVV10+SOC single point with density of states (11 atoms, 64 k-points, 512-point k-mesh for the density of states): 5 s on one H100 GPU.", "Together these used 21 vCPU-minutes and 5 s of an H100."]}}